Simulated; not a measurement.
{"step": "CH3NCH* → CH3NC* + H*", "face": "Ni(111)", "about": "Part of a network of reactions for the thermal atomic layer deposition of Ni on itself. The slab was cut from the crystal at rev-vdW-DF2's lattice (a = 3.497 Å), and is 6.1 Å thick, with its lowest 50% of atoms held. It's a magnet in rev-vdW-DF2, with up to 0.7 μB on an atom, and the learned potentials that proposed its structures take no spin. In rev-vdW-DF2's tests of this slab with Cl, CO and an adatom, a finer k-mesh than the energies' moved an energy of adsorption by up to 0.01 eV (0.8%), a wider cell (where the site was the same) by 0.007 eV (0.4%), and more held layers by 0.01 eV (0.6%), where the percentages are of those energies' mean size. r²SCAN+rVV10 makes the clean slab a stronger magnet than rev-vdW-DF2 does (0.81 μB an atom against 0.65), and can stand apart on it: counted from CH₄ and H₂, it puts a C atom 0.48 eV higher, against at most 0.13 on the pure metals without spin.", "method": "Plane-wave PAW DFT in our DFT code. rev-vdW-DF2 made the structures and vibrations, from starts that learned potentials proposed, and r²SCAN+rVV10, optB88-vdW and RPBE are single points on those structures. optB88-vdW is close kin to rev-vdW-DF2, so their agreement shows little, and RPBE has no dispersion, so it binds large fragments too weakly. A star marks what is adsorbed. Each fragment is alone in its cell on a clean face, where a film that grows is crowded and rough. Energies are electronic, with no zero-point energy unless they say so. The slab is Ni64, with its lowest 32 atoms held, in a cell of 0.85 nm² by 22.5 Å, with a dipole correction. Its k-mesh is 2×2 shifted for structures and 3×3 shifted for energies, which are extrapolated from a Gaussian smearing of 0.2 eV. Each energy had a search for lower electronic states. rev-vdW-DF2's also tested for a magnet, and the other methods have spin only where it found one. Wavenumbers are with the slab held still, so by the reduced mass the stretch of a bond to one of its atoms is too low, by up to about half where that atom is much the lighter. Reactants and products are each at their lowest found, and apart, from runs that aren't among those timed here. Atoms count as bonded within 1.22 times the sum of their covalent radii plus 0.1 Å, and hollows of different stacking aren't told apart.", "search": "The learned potential PET-MAD began 18 scans and 40 guesses with the bonds half made, and refined the lowest, which it also tried at 24 other places. Another learned potential climbed from 32 copies of the lowest tops. DFT tried 3 of the lowest paths, and a lower one may exist. Moves between sites and conformers are taken to be faster than the step. One calculator jumped between all these structures, which is the likely cause of any warning on its trajectory's energy.", "known_errors": ["Against 15 barriers of small molecules on Ru, Rh, Ir and NiAl, derived from measurements (three are those of functionals that match molecular beams, one of them RPBE), the mean absolute error was 0.41 eV (46% of the mean size) in rev-vdW-DF2, 0.50 (55%) in r²SCAN+rVV10, 0.35 (39%) in optB88-vdW and 0.16 (18%) in RPBE. On average rev-vdW-DF2 put the 7 from the gas 0.56 eV (77%) too low, the 5 splittings on the surface 0.29 eV (31%) too low and the 3 recombinations 0.28 eV (22%) too high. In rev-vdW-DF2, 29 differences between them of over 0.2 eV (0.87 on average) were 58% off, and 86% had the right sign. So rev-vdW-DF2 missed our pass mark (0.2 eV and 25%, with differences under 50% off and 85% right in sign). RPBE met it. Trends between faces are barely tested. No measured case had a halogen, a precursor or a large ligand, or was on Mo or a silicide.", "A random 162 steps were searched again on PET-MAD alone, about three times as hard and from another seed. In rev-vdW-DF2 its top was over 0.1 eV lower (about 14% of a typical barrier) in 24, and that much higher in 11. Only 10 of the lower ones were converged saddles that lead to the products, and those were at most 0.5 eV lower.", "As a test of the program alone, VASP made r²SCAN+rVV10 single points on the same structures for 1099 steps of smaller fragments without spin. Its barriers differed from our DFT code's by a mean 0.004 eV (0.6% of their mean size), and by at most 0.03."], "outcome": "The top is a saddle that was converged on DFT's forces, with a negative curvature along its mode. DFT relaxations from its two sides gave the structures before and after it. Those could stop at 0.05 eV/Å, so either may be a shelf and no true minimum.", "top_above_the_reactants_eV": {"rev-vdW-DF2": 0.76, "r²SCAN+rVV10": 0.74, "optB88-vdW": 0.78, "RPBE": 0.69, "range": "0.09 eV, 12% of their mean size (0.04 eV without RPBE)"}, "reaction_energy_eV": {"rev-vdW-DF2": -0.2, "r²SCAN+rVV10": -0.06, "optB88-vdW": -0.19, "RPBE": -0.41, "range": "0.35 eV, 163% of their mean size (0.14 eV without RPBE)", "signs": "agree"}, "rates": {"about": "By transition-state theory, at kT/h over the highest in free energy of the top and the two sides, with no tunnelling, diffusion or count of equivalent paths. Where two fragments meet, a constant is per site, and is to be multiplied by both coverages. The adsorbate's atoms vibrate harmonically on a rigid slab, with imaginary modes and those under 50 cm⁻¹ raised to that, which understates the entropy of what is loosely bound.", "°C": [200, 300, 400], "forward": {"rev-vdW-DF2_zero_point_change_to_the_top_eV": -0.16, "rev-vdW-DF2_prefactor_over_the_top_at_300_°C_per_s": "2.4e+13", "log10_rate_constant_per_s": {"rev-vdW-DF2": [6.9, 8.1, 9.0], "r²SCAN+rVV10": [7.0, 8.2, 9.1], "optB88-vdW": [6.6, 7.9, 8.8], "RPBE": [7.6, 8.7, 9.5], "range": [1.0, 0.8, 0.7], "range_without_RPBE": [0.4, 0.3, 0.3]}}, "backward": {"rev-vdW-DF2_zero_point_change_to_the_top_eV": -0.01, "rev-vdW-DF2_prefactor_over_the_top_at_300_°C_per_s": "1.1e+12", "log10_rate_constant_per_s": {"rev-vdW-DF2": [2.0, 3.8, 5.0], "r²SCAN+rVV10": [3.6, 5.1, 6.1], "optB88-vdW": [1.8, 3.6, 4.9], "RPBE": [0.5, 2.5, 3.9], "range": [3.1, 2.6, 2.2], "range_without_RPBE": [1.8, 1.5, 1.2]}}}, "in_rev-vdW-DF2": {"apart": {"CH3NCH*": "C to 2 Ni; N to 2 Ni", "CH3NC*": "C to 3 Ni", "H*": "H to 3 Ni"}, "along_the_path": {"before": {"eV_against_the_top_on_the_structures_mesh": -0.76, "parting_C1–H2_Å": 1.1, "bonded": "C to 2 Ni; N to 2 Ni"}, "top": {"eV_against_the_top_on_the_structures_mesh": 0.0, "parting_C1–H2_Å": 1.55, "bonded": "C to 3 Ni; H to 1 Ni; N to 1 Ni"}, "after": {"eV_against_the_top_on_the_structures_mesh": -0.97, "parting_C1–H2_Å": 2.94, "bonded": "C to 3 Ni; H to 3 Ni"}}, "at_the_top": {"bonds_to_the_slab_Å": {"C1–Ni(s)": [1.88, 1.89, 1.98], "H2–Ni(s)": [1.51], "N3–Ni(s)": [2.14]}, "own_bonds_Å": {"C1–N3": 1.28, "N3–C4": 1.45, "C4–H5": 1.1, "C4–H6": 1.11, "C4–H7": 1.1}, "bader_charge_e": -0.41, "bader_charges_e": {"C1": 0.32, "H2": -0.04, "N3": -1.14, "C4": 0.35, "H5": 0.04, "H6": 0.02, "H7": 0.04}, "work_function_eV": {"clean": 5.33, "with_it": 4.64}, "d_band_centre_of_the_bonded_atoms_when_clean_eV": -1.46, "moment_of_the_cell_μB": {"clean": 41.45, "with_it": 40.19}, "largest_move_of_a_slab_atom_Å": 0.14, "wavenumbers_cm-1": "724i 91 99 121 227 237 308 362 448 646 932 1059 1104 1364 1414 1434 1554 1808 2888 2975 3036", "structure_Å": "C1 0.00 0.00 1.30; H2 -1.26 0.86 1.60; N3 0.14 -0.95 2.14; C4 -0.78 -1.34 3.19; H5 -0.65 -2.40 3.42; H6 -1.83 -1.15 2.89; H7 -0.56 -0.76 4.10; Ni(s) -1.25 0.70 0.09; Ni(s) 0.03 -1.57 0.10; Ni(s) 1.26 0.68 0.07"}}, "run_times": ["a search for a fragment's poses with the learned potential PET-MAD (71 atoms): 367 s on 16 vCPUs (AMD EPYC).", "a search for a step's saddles with the learned potential PET-MAD (71 atoms): 1,048 s on 16 vCPUs (Intel Xeon).", "rev-vdW-DF2 search for a saddle and its ends in our DFT code, with the learned potential PET-MAD choosing the steps (71 atoms): 1,487 s on 16 vCPUs (AMD EPYC).", "rev-vdW-DF2 relaxation of a slab in our DFT code (64 atoms): 78 s on 16 vCPUs (AMD EPYC).", "rev-vdW-DF2 single point on a slab in our DFT code, with a search for lower electronic states, 3 runs (64 to 71 atoms): 145 to 242 s each on 16 vCPUs (AMD EPYC, Intel Xeon).", "r²SCAN+rVV10 single point on a slab in our DFT code, with a search for lower electronic states, 2 runs (64 to 71 atoms): 550 to 1,591 s each on 16 vCPUs (Intel Xeon).", "optB88-vdW single point on a slab in our DFT code, with a search for lower electronic states, 2 runs (64 to 71 atoms): 158 to 168 s each on 16 vCPUs (AMD EPYC).", "RPBE single point on a slab in our DFT code, with a search for lower electronic states, 2 runs (64 to 71 atoms): 316 to 369 s each on 16 vCPUs (Intel Xeon).", "searches for saddles and their ends with a learned potential, and not DFT (71 atoms): 23 s on one shared H100.", "rev-vdW-DF2 force constants of an adsorbate by finite differences in our DFT code, 2 runs (71 atoms): 427 to 855 s each on 16 vCPUs (AMD EPYC, Intel Xeon)."]}